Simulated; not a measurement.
{"step": "SiCl2I2* → SiClI2* + Cl*", "face": "HfSi(210)", "about": "Part of a network of reactions for the thermal atomic layer deposition of HfSi on itself. The slab was cut from the crystal at rev-vdW-DF2's lattice (a = 6.878, b = 3.778, c = 5.234 Å), and is 6.0 Å thick, with its lowest 42% of atoms held and Si outermost. In rev-vdW-DF2 it had the lowest surface energy of 39 endings of 9 low-index faces that aren't polar, each in its smallest cell, at chemical potentials midway between those of the film's equilibria with its two neighbouring solids. In rev-vdW-DF2's tests of this slab with Cl, CO and an adatom, a finer k-mesh than the energies' moved an energy of adsorption by up to 0.004 eV (0.2%), a wider cell (where the site was the same) by 0.009 eV (0.5%), and more held layers by 0.07 eV (4.1%), where the percentages are of those energies' mean size.", "method": "Plane-wave PAW DFT in our DFT code. rev-vdW-DF2 made the structures and vibrations, from starts that learned potentials proposed, and r²SCAN+rVV10, optB88-vdW and RPBE are single points on those structures. optB88-vdW is close kin to rev-vdW-DF2, so their agreement shows little, and RPBE has no dispersion, so it binds large fragments too weakly. A star marks what is adsorbed. Each fragment is alone in its cell on a clean face, where a film that grows is crowded and rough. Energies are electronic, with no zero-point energy unless they say so. The slab is Hf24Si24, with its lowest 20 atoms held, in a cell of 1.07 nm² by 25 Å, with a dipole correction. Its k-mesh is 2×2 shifted for structures and 3×3 for energies, which are extrapolated from a Gaussian smearing of 0.2 eV. Each energy had a search for lower electronic states. rev-vdW-DF2's also tested for a magnet, and the other methods have spin only where it found one. Wavenumbers are with the slab held still, so by the reduced mass the stretch of a bond to one of its atoms is too low, by up to about half where that atom is much the lighter. Reactants and products are each at their lowest found, and apart, from runs that aren't among those timed here. For a metal complex that any cycle doses, a whole silane, H2, O2, O3 and N2O, that is only among the forms in which it lands from the gas. Free molecules and solids were relaxed in rev-vdW-DF2 too, in cells and meshes of their own, and each method has one cutoff for them and the slab. Atoms count as bonded within 1.22 times the sum of their covalent radii plus 0.1 Å, and hollows of different stacking aren't told apart.", "search": "The learned potential PET-MAD began 18 scans and 40 guesses with the bonds half made, and refined the lowest, which it also tried at 24 other places. Another learned potential climbed from 32 copies of the lowest tops. DFT tried 3 of the lowest paths, and a lower one may exist. Moves between sites and conformers are taken to be faster than the step. One calculator jumped between all these structures, which is the likely cause of any warning on its trajectory's energy.", "known_errors": ["Against 15 barriers of small molecules on Ru, Rh, Ir and NiAl, derived from measurements (three are those of functionals that match molecular beams, one of them RPBE), the mean absolute error was 0.41 eV (46% of the mean size) in rev-vdW-DF2, 0.50 (55%) in r²SCAN+rVV10, 0.35 (39%) in optB88-vdW and 0.16 (18%) in RPBE. On average rev-vdW-DF2 put the 7 from the gas 0.56 eV (77%) too low, the 5 splittings on the surface 0.29 eV (31%) too low and the 3 recombinations 0.28 eV (22%) too high. In rev-vdW-DF2, 29 differences between them of over 0.2 eV (0.87 on average) were 58% off, and 86% had the right sign. So rev-vdW-DF2 missed our pass mark (0.2 eV and 25%, with differences under 50% off and 85% right in sign). RPBE met it. Trends between faces are barely tested. No measured case had a halogen, a precursor or a large ligand, or was on Mo or a silicide.", "A random 162 steps were searched again on PET-MAD alone, about three times as hard and from another seed. In rev-vdW-DF2 its top was over 0.1 eV lower (about 14% of a typical barrier) in 24, and that much higher in 11. Only 10 of the lower ones were converged saddles that lead to the products, and those were at most 0.5 eV lower.", "As a test of the program alone, VASP made r²SCAN+rVV10 single points on the same structures for 1099 steps of smaller fragments without spin. Its barriers differed from our DFT code's by a mean 0.004 eV (0.6% of their mean size), and by at most 0.03."], "outcome": "The top is a saddle that was converged on DFT's forces, with a negative curvature along its mode. DFT relaxations from its two sides gave the structures before and after it. Those could stop at 0.05 eV/Å, so either may be a shelf and no true minimum.", "top_above_the_free_molecule_eV": {"rev-vdW-DF2": -2.17, "r²SCAN+rVV10": -1.96, "optB88-vdW": -2.26, "RPBE": -0.66, "range": "1.60 eV, 91% of their mean size (0.30 eV without RPBE)", "signs": "agree"}, "in_rev-vdW-DF2": {"apart": {"SiCl2I2*": "Cl to 1 Hf; Si to 1 Si; I to 1 Hf (×2)", "Cl*": "Cl to 1 Hf", "SiClI2*": "Si to 1 Hf; I to 1 Hf (×2)"}, "along_the_path": {"before": {"eV_against_the_top_on_the_structures_mesh": -0.04, "parting_Si2–Cl3_Å": 2.41, "bonded": "Si to 1 Si; Cl to 1 Hf; I to 2 Hf; I to 1 Hf"}, "top": {"eV_against_the_top_on_the_structures_mesh": 0.0, "parting_Si2–Cl3_Å": 2.71, "bonded": "Si to 1 Si; Cl to 1 Hf; I to 2 Hf; I to 1 Hf"}, "after": {"eV_against_the_top_on_the_structures_mesh": -1.07, "parting_Si2–Cl3_Å": 4.99, "bonded": "Cl to 1 Hf (×2); Si to 1 Si; I to 1 Hf (×2)"}}, "at_the_top": {"bonds_to_the_slab_Å": {"Si2–Si(s)": [2.67], "Cl3–Hf(s)": [2.51], "I4–Hf(s)": [3.02, 3.14], "I5–Hf(s)": [2.9]}, "own_bonds_Å": {"Cl1–Si2": 2.13, "Si2–Cl3": 2.71, "Si2–I4": 3.0, "Si2–I5": 2.75}, "bader_charge_e": -1.13, "bader_charges_e": {"Cl1": -0.71, "Si2": 1.08, "Cl3": -0.62, "I4": -0.46, "I5": -0.42}, "work_function_eV": {"clean": 4.4, "with_it": 5.01}, "d_band_centre_of_the_bonded_atoms_when_clean_eV": 1.39, "largest_move_of_a_slab_atom_Å": 0.27}}, "doubts": ["Some of these results are doubtful; see the notes after them."], "notes_on_the_results": {"doubts": ["SiCl2I2* has a pose 0.23 eV lower in rev-vdW-DF2 that counts as broken, though its Si–I distance is only 3.21 Å, so its energy depends on where a bond is taken to end.", "On PET-MAD the molecule broke as it landed in 58 of 112 tries, so it probably also has a faster way to split than this one."]}, "run_times": ["a search for a fragment's poses with the learned potential PET-MAD (53 atoms): 531 s on 16 vCPUs (Intel Xeon).", "a search for a step's saddles with the learned potential PET-MAD (53 atoms): 626 s on 16 vCPUs (AMD EPYC).", "rev-vdW-DF2 search for a saddle and its ends in our DFT code, with the learned potential PET-MAD choosing the steps, 2 runs (53 atoms): 713 to 1,149 s each on 16 vCPUs (Intel Xeon).", "rev-vdW-DF2 relaxation of a slab in our DFT code (48 atoms): 69 s on 16 vCPUs (Intel Xeon).", "rev-vdW-DF2 single point on a slab in our DFT code, with a search for lower electronic states, 3 runs (48 to 53 atoms): 46 to 221 s each on 16 vCPUs (AMD EPYC).", "r²SCAN+rVV10 single point on a slab in our DFT code, with a search for lower electronic states, 2 runs (48 to 53 atoms): 94 to 109 s each on 16 vCPUs (AMD EPYC).", "optB88-vdW single point on a slab in our DFT code, with a search for lower electronic states, 2 runs (48 to 53 atoms): 55 s each on 16 vCPUs (Intel Xeon).", "RPBE single point on a slab in our DFT code, with a search for lower electronic states, 2 runs (48 to 53 atoms): 33 to 105 s each on 16 vCPUs (AMD EPYC, Intel Xeon).", "searches for saddles and their ends with a learned potential, and not DFT (53 atoms): 22 s on one shared H100.", "rev-vdW-DF2 force constants of an adsorbate by finite differences in our DFT code (53 atoms): 366 s on 16 vCPUs (AMD EPYC)."]}